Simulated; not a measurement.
{"formula": "Pd9PtAg2", "space_group": "P4/mmm", "property": "electric field gradients and quadrupole couplings", "method": {"name": "r²SCAN", "program": "dft", "known_error": "In our tests on 74 crystals, none a known magnet or with a U, 83 quadrupole couplings lay typically 10% from the measured ones, but small ones can be far off, and in four salts with nearly degenerate d orbitals Fe's Mössbauer splittings were mostly 1.6 to 3 times too large."}, "notes": ["Spin–orbit coupling is left out, which can move the gradients at and beside Pt. In our tests it moved some heavy elements' by next to nothing, and Bi's in Bi₂Se₃ by over half.", "The gradients are those of the magnetic state, whose order, uneven filling of the orbitals or slight distortion can give a site a gradient or an asymmetry that the structure's symmetry forbids.", "The remaining notes are on the crystal's structure and ground state.", "The magnetic orders were compared without spin–orbit coupling, which is strong on Pt, and can change which is lowest."], "caution": "Some of these results are doubtful; see the notes after them.", "structure": {"cell": {"a": 3.937, "c": 11.85}, "sites": [["Pd", "1a", 0, 0, 0], ["Pd", "2e", 0, 0.5, 0.5], ["Pd", "2g", 0, 0, 0.3323], ["Pd", "4i", 0, 0.5, 0.1636], ["Pt", "1c", 0.5, 0.5, 0], ["Ag", "2h", 0.5, 0.5, 0.3323]], "relaxed_in": "r²SCAN", "starting_structure": "a calculated one from the Alexandria database"}, "values": {"sites": null}, "ground_state": {"method": "r²SCAN", "program": "dft", "energy_above_hull_meV_per_atom": 17, "magnetic_order": "ferromagnetic"}, "notes_on_the_results": {"notes": ["The gradients are for atoms at rest. Vzz is the tensor's principal value of largest size, in 10²¹ V/m², and η its asymmetry. A site's number counts its element's sites in the structure's order. None is given as a value, since a gradient at Pt didn't settle.", "The gradient at Pt didn't settle, since its Vzz of about +1.33 changes by 0.39 on a coarser mesh of k-points.", "Vzz at other sites: Pd1 −1.05, Pd2 +2.02, Pd3 +2.09, Pd4 −0.21, Ag +0.52.", "At another element's site that isn't called unsure, a coarser mesh of k-points may change the gradient by up to a quarter, or by 0.04 × 10²¹ V/m² where it is small.", "The remaining notes are on the crystal's structure and ground state.", "DFT often gives a metal weak moments that the real one lacks, so this one's may not be real."]}, "run_times": {"this_property": ["r²SCAN single point with electric field gradients, 2 runs (12 atoms, spin-polarised, 800 eV cutoff): 45 s (486 k-points) and 64 s (1,014 k-points) on 16 vCPUs (AMD EPYC)."]}}